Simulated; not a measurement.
{"formula": "Mg3RhZn8", "space_group": "R3m", "property": "electric field gradients and quadrupole couplings", "method": {"name": "r²SCAN", "program": "dft", "known_error": "In our tests on 74 crystals, 83 quadrupole couplings of various elements lay typically 10% from the measured ones, and within 25% four times in five, though small ones can be far off."}, "notes": ["The gradients are for atoms at rest. Vzz is the tensor's principal value of largest size. A coupling is the size of eQVzz/h, for the isotope's tabulated quadrupole moment Q (Stone, IAEA, INDC(NDS)-0833, 2021). A site's number counts its element's sites in the structure's order."], "caution": "Some of these results are doubtful; see the notes after them.", "values": {"sites": {"Mg1": {"Vzz_1e21_V_per_m2": 0.31, "asymmetry": 0.0, "isotope": "25Mg", "quadrupole_coupling_size_MHz": 1.47, "highest_NQR_line_MHz": 0.442}, "Mg2": {"Vzz_1e21_V_per_m2": -0.19, "asymmetry": 0.0, "isotope": "25Mg", "quadrupole_coupling_size_MHz": 0.916, "highest_NQR_line_MHz": 0.275}, "Mg3": {"Vzz_1e21_V_per_m2": -0.28, "asymmetry": 0.0, "isotope": "25Mg", "quadrupole_coupling_size_MHz": 1.34, "highest_NQR_line_MHz": 0.401}, "Rh": {"Vzz_1e21_V_per_m2": null}, "Zn1": {"Vzz_1e21_V_per_m2": -0.93, "asymmetry": 0.0, "Vzz_axis": "along c", "isotope": "67Zn", "quadrupole_coupling_size_MHz": 2.73, "highest_NQR_line_MHz": 0.819}, "Zn2": {"Vzz_1e21_V_per_m2": -2.59, "asymmetry": 0.0, "Vzz_axis": "along c", "isotope": "67Zn", "quadrupole_coupling_size_MHz": 7.64, "highest_NQR_line_MHz": 2.29}, "Zn3": {"Vzz_1e21_V_per_m2": 2.0, "asymmetry": 0.46, "Vzz_axis": "at 56° to its shortest bond (to Zn)", "isotope": "67Zn", "quadrupole_coupling_size_MHz": 5.89, "highest_NQR_line_MHz": 1.7}, "Zn4": {"Vzz_1e21_V_per_m2": 2.59, "asymmetry": 0.7, "Vzz_axis": "at right angles to c", "isotope": "67Zn", "quadrupole_coupling_size_MHz": 7.64, "highest_NQR_line_MHz": 2.12}}}, "structure": {"cell": {"a": 5.032, "c": 24.699}, "sites": [["Mg", "3a", 0, 0, 0], ["Mg", "3a", 0, 0, 0.1292], ["Mg", "3a", 0, 0, 0.5125], ["Rh", "3a", 0, 0, 0.6296], ["Zn", "3a", 0, 0, 0.3165], ["Zn", "3a", 0, 0, 0.8164], ["Zn", "9b", 0.1665, 0.8335, 0.9024], ["Zn", "9b", 0.1688, 0.8312, 0.3976]], "relaxed_in": "r²SCAN", "starting_structure": "a calculated one from the Alexandria database"}, "ground_state": {"method": "r²SCAN", "program": "dft", "energy_above_hull_meV_per_atom": 40, "magnetic_order": "none"}, "notes_on_the_results": {"notes": ["In 10²¹ V/m², Vzz comes out as −0.1 (asymmetry 0.00) at Rh. That isn't given as a value, since it changes much with the k-points.", "At Zn1, a coarser mesh of k-points changes the gradient by 5%.", "At Mg1, Mg2 and Mg3, a coarser mesh of k-points may change the gradient by up to a quarter, or by 0.04 × 10²¹ V/m² where it is small."]}, "run_times": {"this_property": ["r²SCAN single point with electric field gradients (12 atoms, 1,323 k-points): 21 s on 16 vCPUs (AMD EPYC).", "r²SCAN single point with electric field gradients (12 atoms, 500 k-points): 51 s on 4 vCPUs (Intel Xeon).", "Together these used 9.0 vCPU-minutes."]}}